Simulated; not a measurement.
{"formula": "Rb3IrH6", "space_group": "Fm-3m", "property": "Bader charges", "method": {"name": "r²SCAN, with Bader's analysis of the density", "program": "our DFT code", "known_error": "In our tests on over 100 crystals, our DFT code's and VASP's mean charges of an element differed by 0.01 e in the median, and by about 0.3 e at most, in perchlorates, where our DFT code's match a calculation with all the electrons."}, "notes": ["A Bader charge is not an oxidation state: in a salt it's usually smaller, and in an alloy it also counts how the atoms share the space.", "Our own script averages the atoms' charges, and gives any maximum of the density on a bond between two like atoms of a non-metal or metalloid to those atoms.", "The values leave out spin–orbit coupling.", "The remaining notes are on the crystal's structure and ground state.", "The gap in r²SCAN is typically 20 to 30% too narrow, by our tests.", "With spin–orbit coupling a gap in r²SCAN is usually too narrow, so it needn't be nearer the real one than the gap without."], "values": {"mean_charges_e": {"Rb": 0.8, "Ir": 0.13, "H": -0.42}, "mean_basin_volumes_Å3": {"Rb": 27.3, "Ir": 21.7, "H": 10.0}}, "structure": {"cell": {"a": 8.681}, "sites": [["Rb", "4a", 0, 0, 0], ["Rb", "8c", 0.25, 0.25, 0.25], ["Ir", "4b", 0.5, 0.5, 0.5], ["H", "24e", 0.3071, 0, 0]], "relaxed_in": "r²SCAN", "starting_structure": "a calculated one from the Alexandria database"}, "ground_state": {"method": "r²SCAN", "program": "our DFT code", "energy_above_hull_meV_per_atom": 0, "magnetic_order": "none"}, "run_times": {"this_property": ["Our DFT code, r²SCAN single point with Bader charges (10 atoms, 6×6×6 k-mesh): 9 s on 4 vCPUs (Intel Xeon)."]}}